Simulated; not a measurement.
{"formula": "CsPbScI6", "space_group": "P312", "property": "refractive index and optical absorption", "method": {"name": "r²SCAN+rVV10 by independent particles, moved to HSE06's gap, without excitons, local fields, phonons or spin–orbit coupling", "program": "dft", "known_error": "In our tests on 54 crystals with direct gaps over 1.2 eV, it missed the refractive index measured below the gap by 3% on average, while Abbe numbers were about a quarter too high, and absorption near the edge was often only half the measured."}, "notes": ["If p, d or f levels of Pb and I form a band edge, spin–orbit coupling mixes them, which can brighten a weak or forbidden transition, though not one that parity forbids, and can shrink the spread between polarisations.", "The onsets share the error of HSE06's gap. In our tests on ten halides of Tl or Pb, HSE06 without spin–orbit coupling missed the measured gap by 0.3 eV on average, either way.", "In our tests on five halides of Tl or Pb, HSE06's gap with the coupling was 0.4 to 1.0 eV narrower than the measured one.", "Coordinates of k are in the reciprocal axes of the conventional cell.", "The remaining notes are on the crystal's structure and ground state.", "The gap of a halide in r²SCAN+rVV10 is typically 25 to 35% too narrow, by our tests.", "With spin–orbit coupling a gap in r²SCAN+rVV10 is usually too narrow, so it needn't be nearer the real one than the gap without."], "caution": "Some of these results are doubtful; see the notes after them.", "structure": {"cell": {"a": 7.948, "c": 8.059}, "sites": [["Cs", "1a", 0, 0, 0], ["Pb", "1d", "1/3", "2/3", 0.5], ["Sc", "1f", "2/3", "1/3", 0.5], ["I", "6l", 0.3859, 0.0295, 0.714]], "relaxed_in": "r²SCAN+rVV10", "starting_structure": "a calculated one from the Alexandria database"}, "values": {"refractive_index_at_long_wavelengths": 2.03, "electronic_permittivity": 4.11, "refractive_index_at_589_nm": 2.14, "refractive_index_at_589_nm_by_polarisation": {"across c": 2.18, "along c": 2.06}, "birefringence_at_long_wavelengths": 0.08, "birefringence_at_589_nm": 0.119, "abbe_number": 11, "onset_of_direct_absorption_at_1_per_μm_eV": 3.47, "onset_above_band_gap_eV": 0.05, "onset_of_direct_absorption_at_10_per_μm_eV": 3.47, "direct_absorption_at_589_nm_per_μm": 0, "efficiency_of_an_ideal_solar_cell_0.5_μm_thick_by_direct_absorption_percent": 1.4}, "ground_state": {"method": "r²SCAN+rVV10", "program": "dft", "energy_above_hull_meV_per_atom": 62, "magnetic_order": "none"}, "notes_on_the_results": {"notes": ["Every transition is moved up by 0.74 eV, which makes the least direct gap 3.47 eV, as in HSE06. The band gap in HSE06 is 3.42 eV, and without phonons nothing is absorbed between the two.", "The transition across r²SCAN+rVV10's least direct gap, at a point near k = (0.2, 0.2, 0.32), is weak: its Kane energy 2|p|²/m is 0.62 eV, as a mean over polarisations (0.93 across c and 0.00 along c). The first transition at that point whose mean Kane energy is 1 eV or more lies 1.31 eV higher. But absorption is strong just above that gap, so the transition across the least direct gap doesn't describe the edge.", "Some polarisation reaches 1 per μm at 3.47 eV, and at 3.57 eV all of them do, a spread of 0.10 eV. By axis, it is first reached at 3.47 eV across c and 3.57 eV along c.", "Up to 10 eV, the mean ε₂, smoothed by 0.1 eV, has peaks of 2.1 at 3.9 eV, 8.0 at 5.2 eV and 4.2 at 9.3 eV.", "Spin–orbit coupling, which is left out, narrows the least direct gap by 0.52 eV, and may move the onsets by as much. A solar cell's efficiency could be far from this one."]}, "run_times": {"this_property": ["HSE06 single point with band energies (9 atoms, 3×3×3 k-mesh, bands at 5 k-points): 56 s on 16 vCPUs (Intel Xeon).", "r²SCAN+rVV10 single point with independent-particle optics (9 atoms, 4×4×4 k-mesh, 145 bands, k·p interpolation between the k-points): 1.9 min on 4 vCPUs (Intel Xeon).", "r²SCAN+rVV10 single point with independent-particle optics (9 atoms, 4×4×4 k-mesh, 1 k-point for the optics, 32 empty bands): 73 s on 4 vCPUs (Intel Xeon).", "Together these used 27 vCPU-minutes."]}}